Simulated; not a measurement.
{"material": "Cmcm VB(010) on Im-3m Cr(100)", "family": "joints between two conductors", "design": {"substrate": "Cr", "film": "VB", "fit": 1}, "method": "One abrupt interface between two stoichiometric slabs in vacuum, at 0 K, with the film strained to the substrate. Indices are on the axes of each space group's standard setting. Each crystal was relaxed beforehand in r²SCAN+rVV10 in VASP. The learned potential PET-MAD ranked its faces and endings, and with D3 chose the arrangement, and but for magnetic metals and some other magnets set the film's thinning and inner displacements and each slab's far face, which DFT holds as they are. r²SCAN+rVV10 in our DFT code (PAW, 480 eV, dipole correction) relaxed up to 6 Å on each side of the interface, and the same atoms of each slab alone, for up to three pairs of endings. The values are those of the pair with the highest work of separation less the cost of its two cuts, which is the potential's less what the bare slabs gain in DFT. VB, which isn't taken to be a magnet, has no spin as a bare slab in those relaxations. Where that lowers it, the joined cell is also started from the lowest slab's spins, in both directions. Each cell's lowest state counts, and those single points give the energies and the levels.", "check_against_measurements": {"summary": "The works were compared with published values for 30 pairs. The 6 pairs of solid elements, whose values rest on estimated surface energies, were 0.27 J/m² off (root mean square), but the 24 of a metal on a carbide, nitride or boride, mostly measured as liquid drops and then raised by 28% (the median by which the solid metals' calculated surface energies exceed their liquids' measured surface tensions), were 1.3 J/m² too high on average, and their differences hardly beat predicting none (1.15 against 1.26 J/m²). The work functions of 41 faces, nearly all of elements, were 0.31 eV off, and 0.11 eV too low on average. Works between other compounds, and the distance, are unchecked. About a fifth of the library was added after this comparison: most of its magnets, ordered alloys and semimetals, every crystal of over 24 atoms, and those with Pr, Nd or a noble gas.", "properties": {"work of separation": {"bar": "missed, with an error in a change of 1.18 J/m², against a bar of 0.45 and 1.44 for predicting no change", "least_change_taken_as_resolved": "1.45 J/m²"}, "contact potential": {"bar": "missed, with an error in a change of 0.41 eV, against a bar of 0.30 and 0.82 for predicting no change", "least_change_taken_as_resolved": "0.45 eV"}}}, "warnings": ["r²SCAN makes chromium's moments several times too large, and its real order is a spin-density wave, so these values needn't be real chromium's.", "Chromium's calculated lattice constant is 2.3% over the measured one, so the strains aren't real chromium's.", "Nothing tests how far the two crystals would react in time, or whether this interface could be grown. Other faces, endings or oxygen contents can give very different values."], "caution": "Some of these results are doubtful; see the notes after them.", "substrate": {"formula": "Cr", "space_group": "Im-3m", "lattice_lengths_A": [2.951, 2.951, 2.951], "face": "(100)", "cells_in_the_ending": 1, "outer_planes_before_relaxing": "Cr, Cr at 1.5 Å, Cr at 3.0 Å", "space_group_note": "The group is that without the spins. The cell was relaxed in a magnetic order of lower symmetry.", "bare_work_function_eV": 3.83}, "film": {"formula": "VB", "space_group": "Cmcm", "lattice_lengths_A": [3.031, 7.999, 2.955], "face": "(010)", "cells_in_the_ending": 1, "outer_planes_before_relaxing": "V, B at 0.7 Å, B at 1.7 Å, V at 2.4 Å", "on_the_relaxed_bare_face": "each element's outermost atom lies at a depth of 0.0 Å for V and 0.6 Å for B", "note": "The lattice lengths are the unstrained crystal's, and the bare levels the strained film's.", "bare_work_function_eV": 3.72}, "fit": "1 cell of VB(010) on 1 of Cr(100), with [100] along [010], in 8.7 Å² and 20 atoms; the film is strained by −0.1% and −2.6% in the plane and +0.6% along its normal", "values": {"work_of_separation_J_per_m2": 6.2, "shortest_distance_across_A": 2.3, "contact_potential_eV": -0.11}, "standard_errors": {}, "definitions": {"work_of_separation_J_per_m2": "The energy to part the interface into two relaxed slabs, with the film still strained.", "shortest_distance_across_A": "The shortest distance between an atom of the substrate and one of the film.", "contact_potential_eV": "The film's work function less the substrate's, on the bare faces that join."}, "search": ["the learned potential PET-MAD, with D3's dispersion, relaxed 32 placings of 2 pairs of endings, and has a work of separation of 7.81 J/m² for this one", "Cr ends, before relaxing and in one cell of its face, in Cr, Cr at 1.5 Å, Cr at 3.0 Å", "VB ends, before relaxing and in one cell of its face, in V, B at 0.7 Å, B at 1.7 Å, V at 2.4 Å", "the potential has no spin, and was given V in place of Cr", "in the search, magnetic Cr kept its bulk's structure throughout"], "other_endings": [], "bonding": "shortest distance across 2.30 Å (B–Cr, the film's atom first); contacts within 1.17 times their covalent radii and 0.7 Å of both atoms' shortest: B–Cr 11.5 per nm² at 2.30 Å, V–Cr 57.4 per nm² at 2.62–3.00 Å", "magnetism": ["bulk Cr is antiferromagnetic, with 2.7 µB on Cr, which came lowest from 3 collinear starts in VASP's r²SCAN before it was relaxed, by 293 meV for each magnetic atom; longer and non-collinear orders weren't tried, and the real crystal's may differ", "in our DFT code, by Hirshfeld's partition and not in VASP's spheres, its magnetic atoms nearest the interface have 2.0 µB on Cr, against 3.6 µB on Cr at the bare face; inside the slab they have 2.5 µB on Cr", "Cr's cells are counted as magnetic ones, and its slab's moments needn't cancel", "in their lowest states, the joined cell has −3.5 µB, and its parts −3.3"], "moments_of_the_structures_atoms_bohr_magnetons": [-3.58, 2.57, -2.37, 2.46, -2.39, 2.42, -2.27, 2.01, -1.53, -0.05, -0.01, -0.04, -0.04, 0.0, 0.0, -0.01, -0.0, 0.01, -0.0, -0.65], "structure": {"cell_A": [[2.951, 0.0, 0.0], [0.0, 2.951, 0.0], [0.0, 0.0, 35.84]], "symbols": "Cr Cr Cr Cr Cr Cr Cr Cr V B B V V B B V V B B V", "substrate_atoms": 8, "positions_from_the_learned_potential_A": [[1.48, 1.48, 6.81], [0.0, 0.0, 8.28], [1.48, 1.48, 9.76], [0.0, 0.0, 11.23], [1.48, 1.48, 12.71], [0.0, 0.0, 14.18], [1.48, 1.48, 15.66], [0.0, 0.0, 17.14], [1.48, 2.95, 29.03], [0.0, 1.47, 28.44], [0.0, 2.95, 27.44], [1.48, 1.48, 26.74], [0.0, 0.0, 25.11], [1.48, 1.48, 24.42], [1.48, 0.0, 23.42], [0.0, 1.48, 22.74], [1.48, 0.0, 21.11], [0.0, 1.48, 20.42], [0.0, 2.95, 19.43], [1.48, 1.48, 18.73]], "relaxed_positions_A": [[1.48, 1.48, 6.81], [0.0, 0.0, 8.28], [1.48, 1.48, 9.76], [0.0, 0.0, 11.23], [1.48, 1.48, 12.72], [0.0, 0.0, 14.19], [1.48, 1.48, 15.68], [0.0, 0.0, 17.1], [1.48, 2.95, 29.02], [0.0, 1.47, 28.42], [0.0, 2.95, 27.43], [1.48, 1.48, 26.72], [0.0, 0.0, 25.09], [1.48, 1.48, 24.41], [1.48, 0.0, 23.41], [0.0, 1.48, 22.72], [1.48, 0.0, 21.08], [0.0, 1.48, 20.38], [0.0, 2.95, 19.4], [1.48, 1.48, 18.68]], "largest_force_eV_per_A": 0.021}, "spins_of_the_non_magnet": ["from the spins that it had in the joined cell, VB's bare slab keeps up to 1.6 µB on V, by Hirshfeld's partition, and 3.3 µB in all, and lies 0.82 J/m² below its state with no spin", "from that slab's spins, the joined cell gains next to nothing"], "notes_on_the_results": {"warnings": ["The atoms weren't relaxed again with those spins, and only a few collinear starts were tried. r²SCAN often favours magnetism too much, and the real crystal may have none.", "These values can't be compared with those of a calculation that gives VB no spin.", "The comparison with measurements was made on an earlier build than these single points, and wasn't repeated on theirs."]}, "run_times": ["structure search with the learned potential PET-MAD and D3 (20 atoms): 72 s on 16 vCPUs (AMD EPYC).", "r²SCAN+rVV10 relaxation of a slab in our DFT code, 3 runs (8 to 20 atoms): 13 to 53 s each on 16 vCPUs (AMD EPYC).", "r²SCAN+rVV10 single point of a slab in our DFT code, 3 runs (8 to 20 atoms): 7 to 65 s each on 16 vCPUs (AMD EPYC).", "r²SCAN+rVV10 single point of a slab in our DFT code (12 atoms): 19 s on 8 vCPUs (AMD EPYC).", "r²SCAN+rVV10 single point of a slab, with spin, in our DFT code, 7 runs (8 to 20 atoms): 21 to 347 s each on 8 vCPUs (AMD EPYC, Intel Xeon)."]}